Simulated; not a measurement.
{"formula": "ScInSnF6", "space_group": "P3m1", "property": "electric field gradients and quadrupole couplings", "method": {"name": "r²SCAN+rVV10", "program": "dft", "known_error": "In our tests on 74 crystals, 83 quadrupole couplings of various elements lay typically 10% from the measured ones, and within 25% four times in five, though small ones can be far off."}, "notes": ["The gradients are for atoms at rest. Vzz is the tensor's principal value of largest size. A coupling is the size of eQVzz/h, for the isotope's tabulated quadrupole moment Q (Stone, IAEA, INDC(NDS)-0833, 2021). A site's number counts its element's sites in the structure's order.", "Spin–orbit coupling is left out, which can move the gradients at and beside In and Sn. In our tests it moved some heavy elements' by next to nothing, and Bi's in Bi₂Se₃ by over half.", "The remaining notes are on the crystal's structure and ground state.", "The gap of a halide in r²SCAN+rVV10 is typically 25 to 35% too narrow, by our tests.", "With spin–orbit coupling a gap in r²SCAN+rVV10 is usually too narrow, so it needn't be nearer the real one than the gap without."], "structure": {"cell": {"a": 5.982, "c": 4.807}, "sites": [["Sc", "1a", 0, 0, 0], ["In", "1b", "1/3", "2/3", 0.4443], ["Sn", "1c", "2/3", "1/3", 0.9313], ["F", "3d", 0.1602, 0.8398, 0.7777], ["F", "3d", 0.8257, 0.1743, 0.2154]], "relaxed_in": "r²SCAN+rVV10", "starting_structure": "a calculated one from the Alexandria database"}, "values": {"sites": {"Sc": {"Vzz_1e21_V_per_m2": 2.89, "asymmetry": 0.0, "isotope": "45Sc", "quadrupole_coupling_size_MHz": 15.4, "highest_NQR_line_MHz": 3.29}, "In": {"Vzz_1e21_V_per_m2": -7.44, "asymmetry": 0.0, "Vzz_axis": "along c", "isotope": "115In", "quadrupole_coupling_size_MHz": 139, "highest_NQR_line_MHz": 23.1}, "Sn": {"Vzz_1e21_V_per_m2": -20.0, "asymmetry": 0.0}, "F1": {"Vzz_1e21_V_per_m2": 4.25, "asymmetry": 0.63}, "F2": {"Vzz_1e21_V_per_m2": 6.53, "asymmetry": 0.45}}}, "ground_state": {"method": "r²SCAN+rVV10", "program": "dft", "energy_above_hull_meV_per_atom": 104, "magnetic_order": "none"}, "notes_on_the_results": {"notes": ["By Löwdin's projections, In's p orbital along the axis of Vzz holds 0.29 electrons, and the two across it 0.19 each on average. These counts move charge from anions to cations, so they compare only between sites with like neighbours, and to about 0.03 electron. In our tests an imbalance of under 0.2 electron followed the gradient poorly.", "The remaining notes are on the crystal's structure and ground state.", "The crystal's relaxation began in space group P3 with 9 atoms in the primitive cell, and ended within 0.03 Å of the higher symmetry of space group P3m1."]}, "run_times": {"this_property": ["r²SCAN+rVV10 single point with electric field gradients (9 atoms, 324 k-points): 18 s on 4 vCPUs (AMD EPYC).", "r²SCAN+rVV10 single point (9 atoms, 324 k-points): 28 s on 4 vCPUs (AMD EPYC).", "Together these used 3.1 vCPU-minutes."]}}